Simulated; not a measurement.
{"formula": "InNbO4", "space_group": "Cmmm", "property": "elastic stiffness", "method": {"name": "r²SCAN, from the stresses under strains of about 1% with the atoms relaxed, at 0 K", "program": "dft", "known_error": "In our tests of r²SCAN on semiconductors and insulators without moments, the bulk modulus was typically 6% from the measured one (167 crystals), and the shear modulus 4%, mostly too high (57)."}, "notes": ["The constants are the independent ones, in Voigt's notation, with x along a and y in the plane of a and b.", "The first three moduli are a polycrystal's, as Hill's means of Reuss's and Voigt's bounds, and they give the sound speeds and the Debye temperature. The hydrostatic bulk modulus is a single crystal's, in the limit of zero pressure. The minimum conductivity is Cahill's estimate of what vibrations alone would carry in the same solid fully disordered, at high temperature, and isn't the crystal's.", "An elastically stable crystal can still have unstable vibrations.", "The remaining notes are on the crystal's structure and ground state.", "The gap in r²SCAN is typically 20 to 30% too narrow, by our tests."], "caution": "Some of these results are doubtful; see the notes after them.", "structure": {"cell": {"a": 6.753, "b": 6.974, "c": 3.148}, "sites": [["In", "2a", 0, 0, 0], ["Nb", "2c", 0.5, 0, 0.5], ["O", "4h", 0.2106, 0, 0.5], ["O", "4i", 0, 0.3182, 0]], "relaxed_in": "r²SCAN", "starting_structure": "a calculated one from the Alexandria database"}, "values": {"bulk_modulus_GPa": 194, "shear_modulus_GPa": 82.9, "young_modulus_GPa": 218, "poisson_ratio": 0.31, "elastically_stable": true, "elastic_constants_GPa": {"C11": 478, "C12": 35.7, "C13": 158, "C22": 279, "C23": 120, "C33": 451, "C44": 58.2, "C55": 116, "C66": 28.2}, "density_g_per_cm3": 6.09, "hydrostatic_bulk_modulus_GPa": 183, "bulk_modulus_bounds_GPa": [183, 204], "shear_modulus_bounds_GPa": [65.7, 100], "universal_anisotropy_index": 2.7, "bulk_over_shear_modulus": 2.33, "young_moduli_along_x_y_z_GPa": [422, 247, 357], "linear_compressibilities_along_x_y_z_per_TPa": [1.58, 3.01, 0.86], "longitudinal_sound_speed_km_per_s": 7.07, "transverse_sound_speed_km_per_s": 3.69, "mean_sound_speed_km_per_s": 4.13, "debye_temperature_K": 532, "minimum_lattice_thermal_conductivity_W_per_m_K": 1.5}, "measured": ["Measured on InNbO4 (wolframite, P2/c): bulk modulus 179 GPa.", "Measured on InNbO4 (P2/c): bulk modulus 179 GPa (powder, synchrotron X-ray diffraction under pressure)."], "ground_state": {"method": "r²SCAN", "program": "dft", "energy_above_hull_meV_per_atom": 55, "magnetic_order": "none"}, "notes_on_the_results": {"notes": ["The crystal is so anisotropic that its polycrystal's shear modulus, and what follows from that, is only a rough guide.", "The remaining notes are on the crystal's structure and ground state.", "The crystal lies 55 meV per atom above another structure of this formula, a measured one (COD 1524100) in space group P2/c."]}, "run_times": {"this_property": ["r²SCAN relaxation in a fixed cell for the elastic constants, 7 runs (6 atoms, 252 k-points): from 7 s (1 step) to 15 s (4 steps) on 4 vCPUs (AMD EPYC), summing to 87 s."]}}